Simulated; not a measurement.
{"formula": "CsBe2Cl5", "space_group": "C2", "property": "relaxed structure and formation energy", "method": {"name": "r²SCAN+rVV10", "program": "dft"}, "notes": ["A learned potential took the relaxation's first steps, and DFT finished it. No distortion of lower symmetry was looked for, except any that an order of spins or orbitals brings, so the crystal may be unstable against one.", "The hull is built from a list of measured and predicted phases of these elements, in the same method. Most of those were relaxed by a learned potential and then loosely by DFT, which in a few left the potential's cell as it was.", "A label such as Cl1 counts that element's sites, in the structure's order.", "The formation energy is relative to bcc Cs, hcp Be and Cl₂ molecules.", "Our list of phases has no other structure of this formula, so none was compared.", "The gap of a halide in r²SCAN+rVV10 is typically 25 to 35% too narrow, by our tests."], "structure": {"cell": {"a": 10.476, "b": 5.195, "c": 7.261, "beta": 100.38}, "sites": [["Cs", "2a", 0, 0, 0], ["Be", "4c", 0.1657, 0.6779, 0.5855], ["Cl", "2b", 0, 0.8965, 0.5], ["Cl", "4c", 0.165, 0.4981, 0.8208], ["Cl", "4c", 0.1839, 0.4433, 0.3655]], "relaxed_in": "r²SCAN+rVV10", "before_relaxation": {"source": "a guess, made by putting other elements into another crystal's structure, and relaxing or resizing it with learned potentials", "space_group": "C2", "cell": {"a": 10.466, "b": 5.391, "c": 7.429, "beta": 97.91}, "sites": [["Cs", "2a", 0, 0, 0], ["Be", "4c", 0.1653, 0.6519, 0.5859], ["Cl", "2b", 0, 0.8562, 0.5], ["Cl", "4c", 0.1628, 0.4926, 0.821], ["Cl", "4c", 0.187, 0.4129, 0.3778]]}}, "values": {"formation_energy_eV_per_atom": -1.927, "energy_above_hull_meV_per_atom": 0, "cohesive_energy_eV_per_atom": 3.82, "band_gap_eV": 6.53, "gap_is_direct": false, "least_direct_gap_eV": 6.55, "density_g_per_cm3": 2.8, "volume_Å3_per_atom": 24.3, "magnetic_order": "none", "dimensions_of_bonding": 3, "is_polar": true, "nearest_neighbours_Å": {"Be–Cl": 1.95, "Cs–Cl": 3.49}, "neighbours": {"Cs": "12 Cl at 3.49 to 4.16 Å and 2 Be at 4.09 Å [2 more Cl at 4.61 Å]", "Be": "4 Cl at 1.95 to 2.08 Å [BeCl₄ tetrahedron, angles 105 to 115°]", "Cl1": "2 Be at 2.07 Å (114° apart) and 2 Cs at 3.67 Å", "Cl2": "1 Be at 1.95 Å and 3 Cs (1 at 3.49, 1 at 3.51 and 1 at 3.52 Å)", "Cl3": "2 Be at 2.05 and 2.08 Å (116° apart) and 2 Cs at 3.77 and 4.16 Å"}, "shortest_distances_of_other_pairs_Å": {"Be–Be": 3.47}, "lowest_mixture_of_other_formulas": [{"formula": "CsBeCl3", "space_group": "C2/m", "share_of_atoms": 0.625, "formation_energy_eV_per_atom": -2.049, "structure_is_from": "OQMD"}, {"formula": "BeCl2", "space_group": "I4_1/acd", "share_of_atoms": 0.375, "formation_energy_eV_per_atom": -1.707, "structure_is_from": "the Materials Project"}], "energy_above_that_mixture_meV_per_atom": -6}, "notes_on_the_results": {"notes": ["Through its 4 Cl, Be shares corners with 3 Be (Be–Cl–Be 114 to 116°). That count leaves out Cs.", "No moments survive from a start with parallel spins.", "The band gap is indirect, from a point near k = (0.58, 0.46, 0.29) to Γ. The least direct gap lies at Γ. Here k is in the reciprocal axes of the conventional cell."], "on_the_method": {"known_error": "On compounds with a large volume per atom in our tests, it missed measured formation enthalpies by 0.06 eV per atom and volumes by 1.7% on average. Its competing phases and elements may have used any of our builds. Put on one zero, their energies agreed within 0.13 meV per atom in nine of ten, but about one magnetic run in fifty ended in another state."}}, "run_times": {"relaxation_and_ground_state": ["The learned potential PET-MAD, first guess at the structure, which DFT may not use (8 atoms): 11 s on 4 vCPUs (AMD EPYC).", "r²SCAN+rVV10 single point, 2 runs (8 atoms): 14 s (200 k-points) and 17 s (50 k-points, spin-polarised) on 4 vCPUs (Intel Xeon).", "r²SCAN+rVV10 relaxation (8 atoms, 50 k-points, 6 steps): 19 s on 4 vCPUs (Intel Xeon).", "r²SCAN+rVV10 single point with band energies (8 atoms, 50 k-points, bands at 106 k-points): 7 s on 16 vCPUs (Intel Xeon).", "r²SCAN+rVV10 single point with band energies, 2 runs (8 atoms, 50 k-points): 16 s (bands at 15 k-points) and 18 s (bands at 20 k-points) on 4 vCPUs (Intel Xeon).", "Together these used 8.2 vCPU-minutes."]}}